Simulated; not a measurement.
{"formula": "Cs4CdP2", "space_group": "R-3m", "property": "band gap", "method": {"name": "HSE06, without phonons or spin–orbit coupling, but for the values that name the coupling", "program": "dft", "known_error": "In our tests on 150 semiconductors to which it gave 1 to 4 eV, HSE06 missed the measured gap by 0.3 eV on average, and was up to about 1 eV too narrow in ionic ones."}, "notes": ["Coordinates of k are in the reciprocal axes of the conventional cell."], "values": {"band_gap_eV": 1.39, "gap_type": "indirect", "valence_top_at": "zone-boundary point k = (0.5, 0, 0.5)", "conduction_bottom_at": "Γ", "least_direct_gap_eV": 1.73, "least_direct_gap_at": "Γ", "band_gap_with_spin_orbit_eV": 1.39}, "structure": {"cell": {"a": 6.172, "c": 28.113}, "sites": [["Cs", "6c", 0, 0, 0.2088], ["Cs", "6c", 0, 0, 0.384], ["Cd", "3a", 0, 0, 0], ["P", "6c", 0, 0, 0.085]], "relaxed_in": "r²SCAN+rVV10", "starting_structure": "a calculated one, made by putting other elements into a structure from the Materials Project or the Crystallography Open Database and relaxing it with the learned potential PET-OMat"}, "ground_state": {"method": "r²SCAN+rVV10", "program": "dft", "energy_above_hull_meV_per_atom": 0, "band_gap_eV": 0.95, "magnetic_order": "none"}, "notes_on_the_results": {"notes": ["Spin–orbit coupling doesn't change the gap in r²SCAN on this structure, and so is taken not to change HSE06's."]}, "run_times": {"this_property": ["HSE06 single point with band energies (7 atoms, 49 k-points, bands at 2 k-points): 21 s on 16 vCPUs (Intel Xeon).", "r²SCAN single point, 2 runs (7 atoms): 7 s (32 k-points) and 15 s (196 k-points) on 4 vCPUs (Intel Xeon).", "r²SCAN single point with band energies, 2 runs (7 atoms, 32 k-points): 9 s (bands at 19 k-points) and 15 s (bands at 40 k-points) on 4 vCPUs (Intel Xeon).", "r²SCAN+SOC single point with band energies (7 atoms, 32 k-points, with a search for the band edges over many further k-points): 8 s on 16 vCPUs (Intel Xeon).", "Together these used 11 vCPU-minutes.", "Of these, the runs added for a study of the band edges with spin–orbit coupling (methods run: r²SCAN, r²SCAN+SOC) used 5.2 vCPU-minutes.", "A calculation may also rest on runs that weren't added for it."]}}